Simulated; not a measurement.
{"formula": "PbMoO4", "space_group": "I4_1/a", "property": "the band gap in LAK, TASK, mTASK or HLE17, semilocal stand-ins for a hybrid", "method": {"name": "a meta-GGA made for gaps, starting from the crystal as relaxed in r²SCAN", "program": "VASP 6.6.1", "settings": {"functional": "mTASK"}, "run_in": "mTASK", "in_general": "Each meta-GGA is self-consistent on the ground state's structure and magnetic order, without spin–orbit coupling. In our tests against measured gaps, mean errors for s–p semiconductors and wide-gap insulators were: TASK +0.1 and −0.5 eV, mTASK +0.4 and +0.5, LAK −0.2 and −2.4, HLE17 −0.3 and −1.7, and r²SCAN −0.6 and −2.5. All were low for oxides with empty d shells, and TASK averaged −0.7 in oxides and fluorides. VASP gives the levels, and our own scripts find the band edges. Any check in GPAW calls Libxc through a wrapper of our own for LAK and HLE17, and makes some of its PAW files afresh.", "caveats": ["With Tl, Pb or Bi, mTASK's gaps lay 1.0 eV over the measured ones on average in our six tests, partly for want of spin–orbit coupling."]}, "notes": ["With Tl, Pb or Bi, mTASK's gaps lay 1.0 eV over the measured ones on average in our six tests, partly for want of spin–orbit coupling."], "structure": {"origin_choice": 2, "cell": {"a": 5.455, "c": 12.067}, "sites": [["Pb", "4a", 0, 0.25, 0.125], ["Mo", "4b", 0, 0.25, 0.625], ["O", "16f", 0.1385, 0.0165, 0.7063]], "relaxed_in": "r²SCAN", "starting_structure": "a measured one from the Crystallography Open Database"}, "values": {"band_gap_in_mTASK_in_eV": 3.59, "excess_of_the_least_direct_gap_over_the_band_gap_in_mTASK_in_eV": 0.16}, "notes_on_the_results": {"notes": ["Band gap in mTASK, by VASP, on the structure that r²SCAN gave: 3.59 eV, indirect, from a point near k = (0.34, 0.4, 0) to a point near k = (0.5, 0.06, 0). The least direct gap is 3.75 eV, at a point near k = (0.47, 0.02, 0). Here k is in the reciprocal axes of the conventional cell.", "Band gap in r²SCAN itself, by our DFT code in the ground state: 2.99 eV, indirect, from a point near k = (0.34, 0.4, 0) to a point near k = (0.47, 0.03, 0.08)."]}, "run_times": {"this_calculation": ["VASP, mTASK ground state and band-edge search (12 atoms, 75 k-points): 5.6 min on 16 vCPUs (AMD EPYC)."]}}